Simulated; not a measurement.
{"formula": "LaSbO4", "space_group": "P2_1/c", "property": "elastic stiffness", "method": {"name": "r²SCAN, from the stresses under strains of about 1% with the atoms relaxed, at 0 K", "program": "dft", "known_error": "In our tests of r²SCAN on semiconductors and insulators without moments, the bulk modulus was typically 6% from the measured one (167 crystals), and the shear modulus 4%, mostly too high (57)."}, "notes": ["The constants are the independent ones, in Voigt's notation, with x along a and y in the plane of a and b.", "The first three moduli are a polycrystal's, as Hill's means of Reuss's and Voigt's bounds, and they give the sound speeds and the Debye temperature. The hydrostatic bulk modulus is a single crystal's, in the limit of zero pressure. The minimum conductivity is Cahill's estimate of what vibrations alone would carry in the same solid fully disordered, at high temperature, and isn't the crystal's.", "An elastically stable crystal can still have unstable vibrations.", "The values leave out spin–orbit coupling.", "The remaining notes are on the crystal's structure and ground state.", "A crystal with this formula and space group has been made, but this one began from another, predicted structure, and needn't have the same arrangement of atoms.", "The gap in r²SCAN is typically 20 to 30% too narrow, by our tests."], "structure": {"cell": {"a": 7.731, "b": 5.602, "c": 7.785, "beta": 101.72}, "sites": [["La", "4e", 0.1556, 0.2299, 0.404], ["Sb", "4e", 0.3352, 0.7342, 0.2016], ["O", "4e", 0.122, 0.5266, 0.1728], ["O", "4e", 0.1701, 0.5038, 0.6363], ["O", "4e", 0.3319, 0.6567, 0.9488], ["O", "4e", 0.4444, 0.083, 0.7882]], "relaxed_in": "r²SCAN", "starting_structure": "a calculated one from the Alexandria database"}, "values": {"bulk_modulus_GPa": 149, "shear_modulus_GPa": 58.6, "young_modulus_GPa": 155, "poisson_ratio": 0.33, "elastically_stable": true, "elastic_constants_GPa": {"C11": 198, "C12": 93.1, "C13": 84.5, "C22": 279, "C23": 129, "C33": 286, "C44": 103, "C55": 51.2, "C66": 24.6, "C15": -4.1, "C25": 0.0, "C35": -9.6, "C46": -6.3}, "density_g_per_cm3": 6.53, "hydrostatic_bulk_modulus_GPa": 145, "bulk_modulus_bounds_GPa": [145, 153], "shear_modulus_bounds_GPa": [51.0, 66.2], "universal_anisotropy_index": 1.5, "bulk_over_shear_modulus": 2.54, "young_moduli_along_x_y_z_GPa": [159, 203, 214], "linear_compressibilities_along_x_y_z_per_TPa": [3.58, 1.58, 1.75], "longitudinal_sound_speed_km_per_s": 5.89, "transverse_sound_speed_km_per_s": 2.99, "mean_sound_speed_km_per_s": 3.36, "debye_temperature_K": 417, "minimum_lattice_thermal_conductivity_W_per_m_K": 1.2}, "ground_state": {"method": "r²SCAN", "program": "dft", "energy_above_hull_meV_per_atom": 0, "magnetic_order": "none"}, "run_times": {"this_property": ["r²SCAN relaxation in a fixed cell for the elastic constants, 9 runs (24 atoms, 54 k-points): from 16 s to 31 s (both of those: 5 steps) on 16 vCPUs, summing to 3.1 min."]}}